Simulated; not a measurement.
{"formula": "GeSi3", "space_group": "P-4m2", "property": "a dopant's or impurity's charge states, levels and formation energy", "of": {"defect": "As on Ge's site"}, "series": ["Guests on Ge's site in GeSi3 (P-4m2)", "As on Ge's site in different crystals"], "results": {"r²SCAN": {"method": {"name": "r²SCAN supercell at one k-point, searched from several starting structures in PBEsol, corrected for its size, and set against HSE06's band edges, with the energies of the states that are stable or nearly so from a larger supercell of 96 atoms at four k-points", "program": "VASP 6.6.1 for the supercells and the alignment of the band edges, and our DFT code for the host's permittivities, gap in HSE06 and competing phases, with our own scripts for the search, the relaxations and the size correction", "known_error": "As it's run here, 16 levels of single donors were 0.12 eV from measured ones on average, or 39% of their mean depth. It gave no value for 4 more, which may be the harder ones. For impurities of all sorts it missed our pass mark in Ge, since it lacked over a fifth of the levels and it often mistook the change from one guest to another: 29 levels were 24% of the gap off on average, and mostly too high. The tests of the method as it's run here weren't blind: the calculation, and our rules for which values count, were refined after results on those cases had been seen, though nothing was fitted to them. With earlier builds and no larger supercell, a blind test missed our pass mark on 20 donors, whose depths were 0.15 eV from measured ones on average (75% of the mean depth). Formation energies were checked only for 8 interstitial 3d metals in Si, and were 0.43 eV (16%) from measured ones on average, and mostly too low.", "formation_energies": "They are VASP's, all raised by 0.01 eV, which is our DFT code's difference from it on single points at a charge of +1, each with its own elements. That is because VASP's PAW files here are lighter."}, "values": {"host_band_gap_in_HSE06_eV": 0.92, "stable_charges": [1, 0], "further_charges_may_be_stable": true, "transition_levels": [{"charges": "+1/0", "above_valence_band_eV": 0.89, "below_conduction_band_eV": 0.04, "kind": "probably a shallow donor"}], "formation_energy_with_fermi_level_at_valence_band_top_eV": {"+1": -0.13, "0": 0.76}, "formation_energy_with_fermi_level_in_mid_gap_eV": 0.34, "growth_for_these_energies": {"favours_the_defect": "most", "chemical_potentials_from_elements_at_0_K_eV": {"As": -0.24, "Ge": 0.0}, "in_equilibrium_with": ["the phases into which the crystal would decompose, in its place", "elemental Ge", "elemental Si", "solid SiAs (structure by analogy)"]}, "unpaired_electrons": {"+1": 0, "0": 1}}, "bader_charges": {"method": "Bader's partition of r²SCAN's density in our DFT code, on VASP's structures and spins, in units of e. They are usually much smaller than formal charges.", "doubt": "For this defect, or for many in silicon, our DFT code warned of the partition, or left some electrons in basins without a nucleus. So all these charges may be far off.", "by_the_cell's_charge": {"+1": {"guest": -1.2, "atom_that_it_replaces": -0.38, "nearest_neighbours": [{"element": "Si", "count": 4, "mean_charge": 0.28, "in_the_perfect_crystal": 0.17}]}, "0": {"guest": -1.08, "atom_that_it_replaces": -0.38, "nearest_neighbours": [{"element": "Si", "count": 4, "mean_charge": 0.22, "in_the_perfect_crystal": 0.17}]}}}, "second_code": {"method": "Our DFT code repeated the stable states in r²SCAN as single points on VASP's structures and spins, with its own PAW files and its own energies of the elements. It then searched each for a lower electronic state, with the spin free and the atoms held. The structures, the band edges, any change in a larger supercell and any hydrogen-like estimate are taken from the first calculation, so those aren't checked.", "levels_above_valence_band": {"(+1/0)": {"VASP_eV": 0.89, "dft_eV": 0.9, "difference_as_percent_of_the_gap": 1.2}}, "formation_energy_from_the_elements_in_mid_gap": {"VASP_eV": 0.08, "dft_eV": 0.09}, "search_by_charge": {"+1": "It found no state more than 0.05 eV lower.", "0": "It found no state more than 0.05 eV lower."}}}, "HSE06": {"method": {"name": "HSE06 supercell at one k-point, with the atoms relaxed from where r²SCAN left them after a search in PBEsol, and corrected for its size, with r²SCAN's changes of energy in a larger supercell of 96 atoms at four k-points", "program": "Our DFT code, after the semilocal runs in VASP 6.6.1, with our own scripts for the search, the relaxations and the size correction", "known_error": "As it's run here, 19 levels of single donors were 0.10 eV from measured ones on average, or 32% of their mean depth. It gave no value for 1 more, which may be the harder ones. For impurities of all sorts it missed our pass mark in Ge, since it lacked over a fifth of the levels and it often mistook the change from one guest to another: 30 levels were 24% of the gap off on average, and mostly too high. The tests of the method as it's run here weren't blind: the calculation, and our rules for which values count, were refined after results on those cases had been seen, though nothing was fitted to them. With an earlier build of VASP, no larger supercell and the atoms held, a blind test missed our pass mark on 20 donors, whose depths were 0.13 eV from measured ones on average (59% of the mean depth)."}, "values": {"host_band_gap_eV": 0.91, "stable_charges": [1, 0], "further_charges_may_be_stable": true, "transition_levels": [{"charges": "+1/0", "above_valence_band_eV": 0.81, "below_conduction_band_eV": 0.1, "doubt": "One of its states may have a widely spread carrier, so it is less sure"}]}}, "DD-RSH-CAM": {"method": {"name": "DD-RSH-CAM supercell at one k-point, with the atoms relaxed from where r²SCAN left them after a search in PBEsol, and corrected for its size, with r²SCAN's changes of energy in a larger supercell of 96 atoms at four k-points", "program": "Our DFT code, after the semilocal runs in VASP 6.6.1, with our own scripts for the search, the relaxations and the size correction", "known_error": "As it's run here, 20 levels of single donors were 0.15 eV from measured ones on average, or 50% of their mean depth, and mostly too deep. For impurities of all sorts it missed our pass mark in Ge, since it lacked over a fifth of the levels and it often mistook the change from one guest to another: 30 levels were 23% of the gap off on average, and mostly too high. The tests of the method as it's run here weren't blind: the calculation, and our rules for which values count, were refined after results on those cases had been seen, though nothing was fitted to them. With an earlier build of VASP, no larger supercell and the atoms held, a blind test missed our pass mark on 17 donors, whose depths were 0.19 eV from measured ones on average (79% of the mean depth)."}, "values": {"host_band_gap_eV": 0.86, "stable_charges": [1, 0], "further_charges_may_be_stable": true, "transition_levels": [{"charges": "+1/0", "above_valence_band_eV": 0.72, "below_conduction_band_eV": 0.14, "doubt": "One of its states may have a widely spread carrier, so it is less sure"}]}}}, "agreement": "The functionals r²SCAN, HSE06 and DD-RSH-CAM agree that this defect can turn positive (a donor level), and that it is stable at a charge of +1 and 0. A level counts here however deep it is, and needn't dope the crystal. Further charges may be stable in each. The one level that can be compared is (+1/0): r²SCAN, HSE06 and DD-RSH-CAM put it 97%, 89% and 84% of the way up their gaps, and differ by 13% of the gap. These results aren't independent: the hybrids start from r²SCAN's structures and spins, or from each other's, and try no other charge, and r²SCAN takes HSE06's band edges.", "formation_energy_from_the_elements_in_mid_gap": {"about": "The guest comes from its element at 0 K, and any atom that it replaces returns to its own, so no compound limits their chemical potentials. The Fermi level is in the middle of HSE06's gap, and each method has its own lowest charge there. The elements have r²SCAN's structures and magnetic orders in each method, but for weak moments and moves worth under 0.05 eV, and any change that r²SCAN found in a larger supercell is added in each. Unless it's noted otherwise, the r²SCAN and rev-vdW-DF2 values are VASP's, shifted by our DFT code's difference from it on single points in r²SCAN. The HSE06 value comes from the same code and supercells as its levels, with no dispersion forces. The rev-vdW-DF2 value comes from single points in VASP on r²SCAN's structures and spins, at each charge within 0.5 eV of the lowest in r²SCAN. HSE06's and rev-vdW-DF2's formation energies haven't been checked against measurements.", "r²SCAN": {"program": "VASP, shifted towards our DFT code", "charge": 1, "energy_eV": 0.09}, "HSE06": {"program": "our DFT code", "charge": 1, "energy_eV": 0.07, "by_charge_with_fermi_level_at_valence_band_top_eV": {"+1": -0.38, "0": 0.43}}, "rev-vdW-DF2": {"program": "VASP, shifted towards our DFT code", "charge": 1, "energy_eV": 0.12}, "agreement": {"on_the_sign": "too near zero to tell", "spread_eV": 0.05}}, "explaining_quantities": {"about": "These are for the first supercell, and the charges that came out stable, except those whose energy is only an estimate. Each functional relaxes from the last one's structure, and stops once it's predicted to gain under 8 meV more (16 in r²SCAN, after its first step), so distances may be a few hundredths of an Å off its own minimum, or still the last one's. One k-point can split bonds that should be equal, by as much as 6% for a soft centre in a narrow gap, and so a splitting of that size doesn't show a real distortion. A guest's move off its site may be false too. Orbitals are Kohn–Sham ones at the supercell's one k-point, which misses the band edges, and count from that functional's own valence-band top with no correction for the cell's charge, so they aren't transition levels. The nearest atoms needn't all be bonded.", "host_band_edges_on_r²SCAN's_structure_with_the_mean_potentials_aligned": {"r²SCAN": {"valence_band_top_eV": 0.0, "conduction_band_bottom_eV": 0.57}, "HSE06": {"valence_band_top_eV": -0.23, "conduction_band_bottom_eV": 0.69}}, "host_static_permittivity_in_r²SCAN_principal_values": [12.4, 12.4, 12.4], "r²SCAN": {"moments_and_shares": "within VASP's atomic spheres", "nearest_atoms_of_the_replaced_atom_Å": {"Si": [2.39, 2.39, 2.4, 2.4]}, "by_charge": {"+1": {"no_atom_moved_in_this_functional": true, "nearest_atoms_Å": {"Si": [2.42, 2.42, 2.43, 2.43]}, "guest_off_its_site_Å": 0.01, "largest_move_of_a_host_atom_Å": 0.03, "the_cell's_moment_μB": 0, "highest_filled_orbital": {"eV": -0.32, "percent_on_the_guest": 2}, "lowest_empty_orbital": {"eV": 0.98, "percent_on_the_guest": 10}}, "0": {"no_atom_moved_in_this_functional": true, "nearest_atoms_Å": {"Si": [2.43, 2.44, 2.44, 2.45]}, "guest_off_its_site_Å": 0.03, "largest_move_of_a_host_atom_Å": 0.07, "the_cell's_moment_μB": 1, "moment_on_the_guest_μB": 0.02, "highest_filled_orbital": {"eV": 0.86, "percent_on_the_guest": 11}, "lowest_empty_orbital": {"eV": 1.02, "percent_on_the_guest": 10}}}}, "HSE06": {"moments_and_shares": "Hirshfeld's and Voronoi's, in our DFT code", "nearest_atoms_of_the_replaced_atom_Å": {"Si": [2.39, 2.39, 2.4, 2.4]}, "by_charge": {"+1": {"no_atom_moved_in_this_functional": true, "nearest_atoms_Å": {"Si": [2.42, 2.42, 2.43, 2.43]}, "guest_off_its_site_Å": 0.01, "largest_move_of_a_host_atom_Å": 0.03, "the_cell's_moment_μB": 0, "highest_filled_orbital": {"eV": -0.36, "percent_on_the_guest": 1}, "lowest_empty_orbital": {"eV": 1.36, "percent_on_the_guest": 4}}, "0": {"no_atom_moved_in_this_functional": true, "nearest_atoms_Å": {"Si": [2.43, 2.44, 2.44, 2.45]}, "guest_off_its_site_Å": 0.03, "largest_move_of_a_host_atom_Å": 0.07, "the_cell's_moment_μB": 1, "moment_on_the_guest_μB": 0.04, "highest_filled_orbital": {"eV": 1.03, "percent_on_the_guest": 4}, "lowest_empty_orbital": {"eV": 1.39, "percent_on_the_guest": 4}}}}, "DD-RSH-CAM": {"moments_and_shares": "Hirshfeld's and Voronoi's, in our DFT code", "nearest_atoms_of_the_replaced_atom_Å": {"Si": [2.39, 2.39, 2.4, 2.4]}, "by_charge": {"+1": {"no_atom_moved_in_this_functional": true, "nearest_atoms_Å": {"Si": [2.42, 2.42, 2.43, 2.43]}, "guest_off_its_site_Å": 0.01, "largest_move_of_a_host_atom_Å": 0.03, "the_cell's_moment_μB": 0, "highest_filled_orbital": {"eV": -0.34, "percent_on_the_guest": 1}, "lowest_empty_orbital": {"eV": 1.3, "percent_on_the_guest": 4}}, "0": {"no_atom_moved_in_this_functional": true, "nearest_atoms_Å": {"Si": [2.43, 2.44, 2.44, 2.45]}, "guest_off_its_site_Å": 0.03, "largest_move_of_a_host_atom_Å": 0.07, "the_cell's_moment_μB": 1, "moment_on_the_guest_μB": 0.04, "highest_filled_orbital": {"eV": 0.91, "percent_on_the_guest": 4}, "lowest_empty_orbital": {"eV": 1.33, "percent_on_the_guest": 4}}}}}, "structure": {"host": {"relaxed_in": "r²SCAN", "relaxed_by": "our DFT code", "cell": {"a": 3.886, "c": 5.493}, "sites": [["Ge", "1a", 0, 0, 0], ["Si", "1c", 0.5, 0.5, 0.5], ["Si", "2g", 0, 0.5, 0.2549]], "starting_structure": "an ordered model of a disordered alloy, made by putting other elements into a structure from the Materials Project or the Crystallography Open Database and relaxing it with the learned potential PET-OMat"}, "defect_in_r²SCAN": {"supercell_vectors_Å": [[-3.886, -7.771, -5.493], [3.886, -7.771, 5.493], [-7.771, 3.886, 5.493]], "the_16_nearest_atoms_from_the_guest_by_charge_Å": {"+1": [["Si", 0.0, 1.96, 1.41], ["Si", 0.0, -1.96, 1.41], ["Si", -1.97, 0.01, -1.41], ["Si", 1.97, 0.0, -1.42], ["Si", -1.93, -1.95, -2.74], ["Si", 1.93, -1.95, -2.74], ["Si", 1.95, 1.92, 2.75], ["Si", 1.93, 1.96, -2.74], ["Si", -1.96, -1.93, 2.75], ["Si", 1.96, -1.93, 2.75], ["Si", -1.93, 1.96, -2.75], ["Ge", 3.89, -0.01, 0.02], ["Si", -1.96, 1.93, 2.75], ["Ge", -0.01, -3.89, -0.02], ["Ge", -3.89, 0.0, 0.03], ["Ge", 0.01, 3.9, -0.01]], "0": [["Si", -0.04, 1.98, 1.41], ["Si", -1.98, 0.01, -1.42], ["Si", -0.05, -1.98, 1.42], ["Si", 1.96, 0.01, -1.46], ["Si", 1.92, 1.93, 2.73], ["Si", 1.92, -1.93, 2.74], ["Ge", 3.86, 0.0, 0.0], ["Si", 1.9, -1.95, -2.76], ["Si", 1.91, 1.96, -2.76], ["Ge", -0.05, -3.89, -0.02], ["Ge", -0.03, 3.9, -0.02], ["Si", -1.96, -1.95, -2.75], ["Si", -1.99, 1.94, 2.74], ["Si", -1.99, -1.94, 2.74], ["Si", -1.96, 1.96, -2.75], ["Ge", -3.91, 0.0, 0.02]]}}}, "notes": {"on all the methods": ["Charges from +1 to −1 were calculated, in a supercell of 48 atoms whose images lie 10.3 Å apart. There, at one mean-value k-point, away from Γ, VASP relaxed 16 defect structures with PBEsol, and then, with r²SCAN, the best at each charge that the defect held. A relaxation stops, often at its first step in the second functional, once it is predicted to gain under 4 meV more in the first or 8 meV in the second (16 after its first step), and that gain is counted. One that runs out of steps may have up to 50 meV left. The size correction (after Kumagai and Oba) uses a static permittivity of 12.4. Of the structures in PBEsol, 8 began from random distortions, at charges of +1 and 0. Where PBEsol left other forms near the best there, the lowest few were relaxed in r²SCAN too. That stage found no clearly lower state that is counted.", "At a charge of −1 the extra electrons spread widely from each of the search's usual starting structures that settled in PBEsol, whose conduction band lies too low. So three distorted starting structures were relaxed again at a k-point where that band lies 0.15 eV higher. None gave a settled structure with those electrons localised in the gap. A DX centre isn't ruled out.", "Only the nearest neighbours are listed, so longer bonds may be left out.", "Every value leaves out spin–orbit coupling, which in r²SCAN narrows the host's gap by 0.04 eV (7%).", "The host was relaxed with its symmetry kept. On a coarser k-mesh that both codes took, VASP's gap with the supercell's PAW files differs from our DFT code's in HSE06 by +0.010 eV (+1.1%), and in DD-RSH-CAM by +0.031 eV (+3.5%).", "DD-RSH-CAM's share of exact exchange comes from the electronic permittivity in r²SCAN, and wasn't made self-consistent. Fitted to the screening in the random-phase approximation on r²SCAN's bands, its inverse range is 1.23 Å⁻¹.", "The search can still miss a lower structure. In 91 settled defects of a random sample, twelve further random starting structures at each charge that they held lowered the least energy at some Fermi level by over 0.1 eV in 11, in r²SCAN's first supercell. The median of those falls was 0.4 eV (17% of the gap), and the largest 1.9 eV. Counting unstable charges too, 27 of 424 states fell by over 0.1 eV. This record's values include no such further random structures.", "To scale any error here, 0.1 eV is 11% of this crystal's gap in HSE06. The tests and other runs of ours that the methods' notes cite mostly used earlier builds of the programs."], "on r²SCAN": ["Aligned by the mean electrostatic potential, HSE06's valence-band top lies 0.23 eV below r²SCAN's, and its conduction-band bottom 0.12 eV above r²SCAN's, whose gap is 0.57 eV with the supercell's settings. Unless it is said below, a deep level stays put while those edges move, so its depth changes by that edge's shift.", "With r²SCAN, VASP also relaxed the states that are stable or nearly so in a larger supercell, of 96 atoms whose images lie 13.5 Å apart, and corrected them likewise. That changed their energies by 0.00 eV at +1 and −0.26 eV at 0. In that cell they and the perfect crystal were last relaxed with four k-points in place of one, which by itself changed their energies by up to 0.01 eV, except that a state with a trapped or a widely spread carrier kept one, and takes that change from a state without it. The results include those changes, while the structures are the first cell's. Any other charge takes the change of the nearest one that was repeated. Counting from the valence-band top, the first cell alone gave (+1/0) shallow, about 0.029 eV from the conduction-band bottom by a hydrogen-like model.", "At a charge of 0 the electron has a wide orbital made of the band's own states, so that electron's energy is counted from the conduction-band bottom, and moves with it from r²SCAN to HSE06.", "At a charge of +1, it has 4 Si at 2.42 Å, where Ge had 4 Si at 2.39 Å. At a charge of 0, with one unpaired electron and 39% of the atoms' spin on four Si and one As, it has 4 Si at 2.44 Å, where Ge had 4 Si at 2.39 Å.", "These energies put the crystal 8 meV per atom above its competing phases of other formulas, which is within the functional's error, so it is taken as level with them, which narrows the chemical potentials' range or fixes them.", "With the Fermi level at the valence-band top, the formation energy is 2.19 eV at a charge of −1. By these runs that charge is never stable, and in a larger cell the defect may not keep it.", "With the Fermi level less than 0.13 eV above the valence-band top its energy is below zero, so it would form until it had pushed the Fermi level back.", "The level (+1/0) is probably shallow, since nearly all of its depth is the correction for the cell's size.", "The chemical potentials rest on energies at 0 K in r²SCAN, by our DFT code, of the elements, the host and any competing phases, each relaxed within its symmetry and searched for lower magnetic states in small cells. Those phases were picked from lists of known and predicted crystals by earlier calculations and learned potentials' estimates, so one may have been missed. Unmeasured cells that seem to be only the host with a little of the guest weren't counted.", "The potentials depend on a compound of which our lists have no measured structure. If it isn't really so stable, the defect would usually cost less."], "on HSE06": ["Our DFT code then relaxed the perfect cell and three of the defect's structures in HSE06, on the same lattice. The perfect cell's atoms hardly moved. The valence-band top and the gap of 0.91 eV are HSE06's by our DFT code for the crystal's own cell, whose atoms were relaxed likewise, but on a k-mesh and with its symmetry kept. That narrowed the gap by 0.01 eV.", "A carrier is widely spread in the hybrid. Such an electron's level is less sure.", "At each structure's end our DFT code searched for a lower electronic state, with the net spin free. The atoms were held in that search, so it can miss a state that is lower only once they have moved. For the states that count it found none more than 0.03 eV lower.", "With r²SCAN, VASP also relaxed the states that are stable or nearly so in a larger supercell, of 96 atoms whose images lie 13.5 Å apart, and corrected them likewise. That changed their energies by 0.00 eV at +1 and −0.26 eV at 0. In that cell they and the perfect crystal were last relaxed with four k-points in place of one, which by itself changed their energies by up to 0.01 eV, except that a state with a trapped or a widely spread carrier kept one, and takes that change from a state without it. HSE06 wasn't run in that cell, and its energies at those charges are given the same changes. Any other charge takes the change of the nearest one that was repeated.", "As the Fermi level rises through the gap, the defect's charge goes from +1 to 0. (+1/0) lies 0.81 eV above the valence-band top and 0.10 eV below the conduction-band bottom. No negative state was found to be stable in the gap (though the crossing (0/−1) lies only 0.43 eV inside the conduction band).", "Counting from the valence-band top, the study from r²SCAN's energies, in HSE06's gap of 0.92 eV on r²SCAN's structure, has (+1/0) at 0.89 eV.", "At a charge of +1, it has 4 Si at 2.42 Å, where Ge had 4 Si at 2.39 Å. At a charge of 0, with one unpaired electron, it has 4 Si at 2.44 Å, where Ge had 4 Si at 2.39 Å.", "The defect's own relaxation in HSE06 gained 0.00 eV at +1, 0.00 eV at 0 and 0.00 eV at −1. At a charge of 0 a carrier has a wide orbital, which in so small a cell gains up to 0.13 eV too much by exchange with itself, so it may be bound that much less."], "on DD-RSH-CAM": ["Our DFT code then relaxed the perfect cell and three of the defect's structures in DD-RSH-CAM, on the same lattice. The perfect cell's atoms hardly moved. The valence-band top and the gap of 0.86 eV are DD-RSH-CAM's by our DFT code for the crystal's own cell, whose atoms were relaxed likewise, but on a k-mesh and with its symmetry kept. That narrowed the gap by 0.03 eV. DD-RSH-CAM's share of exact exchange falls from 100% at short range to 8% at long range, which is the inverse of the crystal's electronic permittivity, and is half way between at 0.4 Å.", "A carrier is widely spread in the hybrid. Such an electron's level is less sure.", "At each structure's end our DFT code searched for a lower electronic state, with the net spin free. The atoms were held in that search, so it can miss a state that is lower only once they have moved. For the states that count it found none more than 0.03 eV lower.", "With r²SCAN, VASP also relaxed the states that are stable or nearly so in a larger supercell, of 96 atoms whose images lie 13.5 Å apart, and corrected them likewise. That changed their energies by 0.00 eV at +1 and −0.26 eV at 0. In that cell they and the perfect crystal were last relaxed with four k-points in place of one, which by itself changed their energies by up to 0.01 eV, except that a state with a trapped or a widely spread carrier kept one, and takes that change from a state without it. DD-RSH-CAM wasn't run in that cell, and its energies at those charges are given the same changes. Any other charge takes the change of the nearest one that was repeated.", "As the Fermi level rises through the gap, the defect's charge goes from +1 to 0. (+1/0) lies 0.72 eV above the valence-band top and 0.14 eV below the conduction-band bottom. No negative state was found to be stable in the gap (though the crossing (0/−1) lies only 0.38 eV inside the conduction band).", "Counting from the valence-band top, the study from r²SCAN's energies, in HSE06's gap of 0.9 eV, has (+1/0) at 0.89 eV. That puts (+1/0) 0.03 eV below HSE06's conduction-band bottom.", "At a charge of +1, it has 4 Si at 2.42 Å, where Ge had 4 Si at 2.39 Å. At a charge of 0, with one unpaired electron, it has 4 Si at 2.44 Å, where Ge had 4 Si at 2.39 Å.", "The defect's own relaxation in DD-RSH-CAM gained 0.00 eV at +1, 0.00 eV at 0 and 0.00 eV at −1. At a charge of 0 a carrier has a wide orbital, which in so small a cell gains up to 0.16 eV too much by exchange with itself, so it may be bound that much less."]}, "run_times": ["HSE06 single point, with a search for lower states, in our DFT code (48 atoms): 65 s on 8 vCPUs (AMD EPYC).", "HSE06 relaxation, with a search for lower states, in our DFT code, 4 runs (48 atoms): 29 to 151 s each on 8 vCPUs (AMD EPYC, Intel Xeon).", "HSE06 band edges of the host in our DFT code (4 atoms): 4 s on 16 vCPUs (AMD EPYC).", "HSE06 relaxation of the host's own cell in our DFT code (4 atoms): 11 s on 8 vCPUs (Intel Xeon).", "HSE06 band edges of the host in our DFT code (4 atoms): 14 s on 8 vCPUs (Intel Xeon).", "DD-RSH-CAM single point, with a search for lower states, in our DFT code (48 atoms): 68 s on 8 vCPUs (AMD EPYC).", "DD-RSH-CAM relaxation, with a search for lower states, in our DFT code, 4 runs (48 atoms): 33 to 133 s each on 8 vCPUs (AMD EPYC, Intel Xeon).", "DD-RSH-CAM band edges of the host in our DFT code (4 atoms): 4 s on 16 vCPUs (AMD EPYC).", "DD-RSH-CAM relaxation of the host's own cell in our DFT code (4 atoms): 11 s on 8 vCPUs (AMD EPYC).", "DD-RSH-CAM band edges of the host in our DFT code (4 atoms): 12 s on 8 vCPUs (Intel Xeon).", "HSE06 single point of a reference in our DFT code, 2 runs (2 atoms): 16 to 28 s each on 8 vCPUs (AMD EPYC).", "r²SCAN single point, with a search for lower states, in our DFT code, 3 runs (48 atoms): 23 to 46 s each on 8 vCPUs (AMD EPYC).", "r²SCAN single point of a reference in our DFT code, 2 runs (2 atoms): 4 to 5 s each on 8 vCPUs (AMD EPYC)."]}